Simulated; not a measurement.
{"material": "amorphous Si₅₉Al₃₀Zr₁₁ oxynitride with 34% N", "nominal_atomic_percent": {"Al": 11.62, "N": 20.83, "O": 40.43, "Si": 22.86, "Zr": 4.26}, "how_its_cells_were_made": "The learned potential PET-MAD-S 1.6 cooled 6 melts of about 98 atoms (starting temperature 3600 to 4100 K) at 79 to 89 K/ps, with its pressure corrected to DFT's, to 45% of their starting temperature, and then to 300 K in a few ps. VASP, in r²SCAN+rVV10 without spin, then relaxed each glass's atoms and volume at 0 K. Springs kept the hot anions from pairing. So fast a quench leaves more disorder than a real glass has, and the composition may really crystallise or unmix.", "cells": 6, "density": {"method": "The volume that VASP's r²SCAN+rVV10 gave after the learned potential's quench.", "known_error": "It was 4% from the measured density (root mean square) in 45 oxide glasses and dense films.", "g_per_cm3": 3.17}, "thermal_conductivity": {"method": "Calculated by the harmonic theory of Allen and Feldman, in r²SCAN+rVV10 without spin, by our plane-wave PAW DFT code. That relaxed each cell's atoms again at its volume, to 0.003 eV/Å, and found its force constants by perturbation theory, at 500 eV and Γ. They were interpolated to 4×4×4 wavevectors, with the long-ranged forces of the Born charges. A mode's diffusivity sums its couplings to the others by the heat flux, and we gave that sum's delta function a Gaussian's standard deviation of 1.5 to 1.6 meV, which is four spacings of the lower half of the modes. The modes have Bose–Einstein statistics, and the structure is frozen at every temperature. Anharmonicity, the long free paths of sound waves, any electrons' heat and a film's interfaces are left out.", "known_error": "It usually reads low, and it failed its check on films. For about 55 bulk oxide glasses at room temperature, it gave a median 0.8 of the measured value, and 0.65 to 1.1 for eight in ten. About a quarter of those were measured as diffusivities, which we multiplied by our own heat capacities. For 19 oxide and nitride films the median was 0.8 too, but that range was 0.5 to 1.6, and it predicted the changes between one laboratory's films no better than assuming none. In–Zn and In–Ga–Zn oxides read 0.45 to 0.75, and no oxide of Hf or Zr could be checked. Other temperatures are nearly unchecked, and the cold values can be much lower still, as Si₃N₄'s was at 100 K.", "numerical_tests": "In tests on three to fourteen oxide cells each, other k-points, a higher cutoff or HSE06 moved the value at 300 K by under 2%. Twice the atoms moved Al₂O₃'s by 2%, and SiO₂'s by −1 ± 8%. VASP's force constants, with our own sum, agreed within 3% in two cells.", "at_300_k_w_per_m_k": 1.06, "its_standard_error_over_the_cells": 0.03, "by_cell_at_300_k_w_per_m_k": {"1": 0.984, "2": 1.17, "3": 1.05, "4": 1.03, "5": 1.11, "6": 1.02}, "thermal_diffusivity_at_300_k_mm2_per_s": 0.501, "by_temperature_w_per_m_k": {"100 K": 0.444, "150 K": 0.671, "200 K": 0.84, "250 K": 0.966, "300 K": 1.06, "400 K": 1.19, "500 K": 1.26, "600 K": 1.31}}, "minimum_thermal_conductivity": {"method": "Cahill and Pohl's formula, for comparison, with the speeds of sound from Voigt's averages of VASP's r²SCAN+rVV10 elastic constants. For those a learned potential proposed how the ions follow a strain.", "known_error": "For about 75 oxides and nitrides, the value at 300 K was a median 1.0 times the measured one, and 0.7 to 1.6 for eight in ten. Such cells' Young's moduli average about a fifth under the measured ones, so the speeds are probably a tenth low.", "longitudinal_and_transverse_speeds_km_per_s": [7.63, 4.3], "at_300_k_w_per_m_k": 1.3, "at_high_temperature_w_per_m_k": 1.7}, "thermodynamics": {"method": "Our harmonic sums over the same r²SCAN+rVV10 modes of our DFT code, at constant volume.", "known_error": "They weren't checked against measurements. They leave out anharmonicity, expansion, the glass transition and the configurational entropy.", "heat_capacity_j_per_g_k": {"100 K": 0.204, "150 K": 0.348, "200 K": 0.474, "250 K": 0.58, "300 K": 0.667, "400 K": 0.795, "500 K": 0.877, "600 K": 0.932}, "vibrational_entropy_at_300_k_j_per_k_and_mole_of_atoms": 13.0, "zero_point_energy_mev_per_atom": 98.9}, "vibrations": {"method": "Our sums over the same harmonic r²SCAN+rVV10 modes and Allen–Feldman diffusivities of our DFT code, with the cells pooled. A participation ratio is 1 where all atoms share a mode's energy equally.", "known_error": "They weren't checked against measurements. In four cells of various glasses, VASP's wavenumbers agreed within about 5 cm⁻¹ (root mean square). So small a cell describes the lowest band poorly, and overstates a localised mode's participation ratio.", "columns": ["per cent of the modes", "their mean diffusivity in mm²/s", "per cent of the conductivity at 300 K", "their mean participation ratio at Γ", "per cent of the infrared intensity at Γ, by the Born charges of every cell"], "by_wavenumber_per_cm": {"0 to 100": [2.9, 1.135, 10.7, 0.22, 0.2], "100 to 200": [11.1, 0.683, 23.8, 0.39, 1.5], "200 to 300": [13.6, 0.579, 23.0, 0.46, 3.4], "300 to 400": [13.4, 0.497, 17.4, 0.46, 5.3], "400 to 500": [11.4, 0.405, 10.5, 0.44, 8.9], "500 to 600": [9.2, 0.332, 5.8, 0.39, 8.4], "600 to 700": [7.9, 0.273, 3.3, 0.33, 9.1], "700 to 800": [7.7, 0.219, 2.1, 0.26, 13.8], "800 to 900": [6.9, 0.209, 1.4, 0.2, 16.4], "900 to 1000": [6.6, 0.201, 1.0, 0.17, 16.5], "1000 to 1100": [5.7, 0.242, 0.8, 0.15, 10.9], "1100 to 1200": [3.3, 0.229, 0.3, 0.1, 5.0], "1200 to 1300": [0.2, 0.12, 0.0, 0.03, 0.6]}}, "dielectric_response": {"method": "Perturbation theory in r²SCAN+rVV10 by our DFT code, on a shifted 2×2×2 mesh, with the ions' part from the harmonic modes at Γ. One soft mode can dominate that part in a cell, so these are medians over every cell.", "known_error": "These weren't themselves checked against measurements. In 356 oxide cells both constants were a median 2% above those of a method in VASP, whose static constant erred by about 25% against measured oxides. That one was 1.6 to 1.8 times too high for five of nine films with much La or Zr, and only 0.4 to 0.6 of the four highest measured constants, those of Nb₂O₅, SrTa₂O₆, LaLuO₃ and a bismuth borate.", "electronic_dielectric_constant": 3.3, "static_dielectric_constant": 8.45, "mean_born_charges_e": {"Al": 2.81, "N": -2.28, "O": -1.93, "Si": 3.25, "Zr": 4.48}}, "run_times": ["r²SCAN+rVV10 relaxation, perturbation theory with a field and Allen–Feldman sums in our DFT code, 6 runs (98 to 101 atoms): 358 to 436 s each on 16 vCPUs (AMD EPYC)."]}